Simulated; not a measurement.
{"formula": "CsCrAs2O7", "space_group": "P2_1/c", "property": "a calculation that gave no result", "of": {"calculation": "magnetocrystalline anisotropy", "settings": {"functional": "r2SCAN", "self-consistent": false}}, "method": {"name": "magnetocrystalline anisotropy, for the crystal as relaxed in r²SCAN+U (U = 1 eV on Cr)", "program": "dft"}, "notes": ["The remaining notes are on the crystal's structure and ground state.", "In our tests on oxides, the gap in r²SCAN with a U missed measured ones by 0.5 eV on average, and was about as often too wide as too narrow.", "r²SCAN+U can choose the wrong magnetic order, or give one to a crystal that really has none."], "structure": {"cell": {"a": 7.94, "b": 10.115, "c": 8.685, "beta": 105.92}, "sites": [["Cs", "4e", 0.1792, 0.1965, 0.0441], ["Cr", "4e", 0.2393, 0.6009, 0.2668], ["As", "4e", 0.1358, 0.5895, 0.8408], ["As", "4e", 0.4304, 0.6315, 0.686], ["O", "4e", 0.0169, 0.5074, 0.276], ["O", "4e", 0.0968, 0.7404, 0.7587], ["O", "4e", 0.1523, 0.5804, 0.0334], ["O", "4e", 0.2956, 0.6054, 0.505], ["O", "4e", 0.3372, 0.5361, 0.8134], ["O", "4e", 0.3655, 0.075, 0.7817], ["O", "4e", 0.4414, 0.7116, 0.2531]], "relaxed_in": "r²SCAN+U (U = 1 eV on Cr)", "starting_structure": "a measured one from the Crystallography Open Database"}, "ground_state": {"method": "r²SCAN+U", "program": "dft", "energy_above_hull_meV_per_atom": 0, "magnetic_order": "antiferromagnetic"}, "notes_on_the_results": {"notes": ["The anisotropy is not settled, since the spins' response to spin–orbit coupling comes out unstable. An unstable response may be the method's fault, or the calculated collinear order may be no minimum."]}, "run_times": {"this_calculation": ["r²SCAN single point with force-theorem magnetic anisotropy, stopped by an error, 2 runs (88 atoms, 12 k-points, spin-polarised): 7.8 to 8.2 min each on 16 vCPUs (AMD EPYC).", "r²SCAN single point with force-theorem magnetic anisotropy, stopped by an error (88 atoms, 12 k-points, spin-polarised): 6.8 min on 32 vCPUs (AMD EPYC).", "Together these used 7.9 vCPU-hours."]}}